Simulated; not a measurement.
{"formula": "Tl(NO3)3·3H2O", "space_group": "R-3", "property": "refractive index and optical absorption", "method": {"name": "r²SCAN+rVV10 by independent particles, moved to HSE06's gap, without excitons, local fields, phonons or spin–orbit coupling", "program": "dft", "known_error": "In our tests on three crystals of molecules or rare-gas atoms the refractive index was 6 to 9% too high, partly because their relaxed cells are denser than the measured ones."}, "notes": ["If p, d or f levels of Tl form a band edge, spin–orbit coupling mixes them, which can brighten a weak or forbidden transition, though not one that parity forbids.", "The onsets rest on HSE06's gap, which is too narrow in such crystals, and leave out excitons, which lower a real edge and so take back much of that error, or reverse it. In our two tests, that gap lay 0.3 and 0.4 eV above the measured edge of absorption.", "The remaining notes are on the crystal's structure and ground state.", "In a crystal of molecules, the gap in r²SCAN+rVV10 was typically 35 to 45% narrower than by G₀W₀ in our tests."], "values": {"refractive_index_at_long_wavelengths": 1.71, "electronic_permittivity": 2.93, "refractive_index_at_589_nm": 1.74, "refractive_index_at_589_nm_by_polarisation": {"across c": 1.77, "along c": 1.68}, "birefringence_at_long_wavelengths": 0.086, "birefringence_at_589_nm": 0.091, "abbe_number": 34, "onset_of_direct_absorption_at_1_per_μm_eV": 4.47, "onset_above_band_gap_eV": 0.31, "onset_of_direct_absorption_at_10_per_μm_eV": 5.7, "direct_absorption_at_589_nm_per_μm": 0, "efficiency_of_an_ideal_solar_cell_0.5_μm_thick_by_direct_absorption_percent": 0.0}, "structure": {"cell": {"a": 11.73, "c": 10.549}, "sites": [["Tl", "6c", 0, 0, 0.2418], ["N", "18f", 0.0097, 0.2257, 0.1246], ["H", "18f", 0.0469, 0.2394, 0.6543], ["H", "18f", 0.063, 0.8623, 0.5778], ["O", "18f", 0.0036, 0.3133, 0.0651], ["O", "18f", 0.0496, 0.1651, 0.6134], ["O", "18f", 0.0778, 0.895, 0.8931], ["O", "18f", 0.0818, 0.5146, 0.8683]], "relaxed_in": "r²SCAN+rVV10", "starting_structure": "a measured one from the Crystallography Open Database"}, "ground_state": {"method": "r²SCAN+rVV10", "program": "dft", "energy_above_hull_meV_per_atom": 0, "magnetic_order": "none"}, "notes_on_the_results": {"notes": ["Every transition is moved up by 1.27 eV, which makes the least direct gap 4.17 eV, as in HSE06. That is also its band gap, to within 0.02 eV.", "The transition across r²SCAN+rVV10's least direct gap, at Γ, is weak: its Kane energy 2|p|²/m is 0.01 eV, as a mean over polarisations (0.02 across c and 0.00 along c). That is summed over the 2 transitions within about 0.03 eV of the lowest. The first transition at that point whose mean Kane energy is 1 eV or more lies 1.89 eV higher.", "Direct absorption that is under 1 per μm, but can still matter in a thick piece, begins at the least direct gap of 4.17 eV.", "The polarisations' onsets lie close together: their spread, from where one reaches 1 per μm to where all do, is 0.02 eV.", "Up to 11 eV, the mean ε₂, smoothed by 0.1 eV, has peaks of 0.45 at 4.7 eV, 8.6 at 7.0 eV and 1.1 at 8.5 eV."]}, "run_times": {"this_property": ["HSE06 single point with band energies (44 atoms, 3×3×3 k-mesh, bands at 3 k-points): 46 s on 16 vCPUs (Intel Xeon).", "r²SCAN+rVV10 single point with independent-particle optics (44 atoms, 54 k-points, 210 bands, k·p interpolation between the k-points): 34 s on 16 vCPUs (Intel Xeon).", "r²SCAN+rVV10 single point with independent-particle optics (44 atoms, 54 k-points, 1 k-point for the optics, 61 empty bands): 21 s on 16 vCPUs (Intel Xeon).", "Together these used 27 vCPU-minutes."]}}